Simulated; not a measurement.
{"formula": "Ca2CuAs2", "space_group": "C2/m", "property": "electric field gradients and quadrupole couplings", "method": {"name": "r²SCAN", "program": "dft", "known_error": "In our tests on 74 crystals, 83 quadrupole couplings of various elements lay typically 10% from the measured ones, and within 25% four times in five, though small ones can be far off."}, "notes": ["The gradients are for atoms at rest. Vzz is the tensor's principal value of largest size. A coupling is the size of eQVzz/h, for the isotope's tabulated quadrupole moment Q (Stone, IAEA, INDC(NDS)-0833, 2021). A site's number counts its element's sites in the structure's order."], "structure": {"cell": {"a": 10.995, "b": 4.134, "c": 10.449, "beta": 111.52}, "sites": [["Ca", "4i", 0.0875, 0, 0.4072], ["Ca", "4i", 0.3065, 0, 0.8518], ["Cu", "4i", 0.4206, 0, 0.1803], ["As", "4i", 0.0506, 0, 0.9107], ["As", "4i", 0.3378, 0, 0.3593]], "relaxed_in": "r²SCAN", "starting_structure": "a calculated one from the Alexandria database"}, "values": {"sites": {"Ca1": {"Vzz_1e21_V_per_m2": -1.5, "asymmetry": 0.02, "isotope": "43Ca", "quadrupole_coupling_size_MHz": 1.48, "highest_NQR_line_MHz": 0.318}, "Ca2": {"Vzz_1e21_V_per_m2": 1.31, "asymmetry": 0.12, "isotope": "43Ca", "quadrupole_coupling_size_MHz": 1.3, "highest_NQR_line_MHz": 0.277}, "Cu": {"Vzz_1e21_V_per_m2": 7.57, "asymmetry": 0.25, "Vzz_axis": "at 88° to its shortest bond (to As)", "isotope": "63Cu", "quadrupole_coupling_size_MHz": 40.3, "highest_NQR_line_MHz": 20.3}, "As1": {"Vzz_1e21_V_per_m2": 22.9, "asymmetry": 0.21, "isotope": "75As", "quadrupole_coupling_size_MHz": 172, "highest_NQR_line_MHz": 86.6}, "As2": {"Vzz_1e21_V_per_m2": 7.53, "asymmetry": 0.27, "isotope": "75As", "quadrupole_coupling_size_MHz": 56.6, "highest_NQR_line_MHz": 28.6}}}, "ground_state": {"method": "r²SCAN", "program": "dft", "energy_above_hull_meV_per_atom": 87, "magnetic_order": "none"}, "notes_on_the_results": {"notes": ["By Löwdin's projections, Cu's d orbitals hold 9.75 electrons, and dxy + dx²−y² − (dxz + dyz)/2 − dz² is −0.05, with z along the axis of Vzz. These counts move charge from anions to cations, so they compare only between sites with like neighbours, and to about 0.03 electron. A positive imbalance makes Vzz more positive, but uneven p orbitals, which aren't counted, often outweigh it.", "At Ca1, Ca2, As1 and As2, a coarser mesh of k-points may change the gradient by up to a quarter, or by 0.04 × 10²¹ V/m² where it is small."]}, "run_times": {"this_property": ["r²SCAN single point with electric field gradients, 2 runs (10 atoms): 52 s (960 k-points) and 71 s (1,920 k-points) on 16 vCPUs (Intel Xeon).", "r²SCAN single point (10 atoms, 384 k-points): 9 s on 16 vCPUs (AMD EPYC).", "Together these used 35 vCPU-minutes."]}}